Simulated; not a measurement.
{"formula": "Ca2Pd3AgSb4", "space_group": "P-4m2", "property": "optical response and colour of a metal", "method": {"name": "r²SCAN", "program": "dft", "known_error": "In our tests on 21 metals, its reflectance near 633 nm missed the measured one by 4 percentage points in the median, but by 19 to 28 in copper, TiN and AuAl₂, and in an earlier test by 38 in VN."}, "notes": ["The spectrum is that of independent particles, without local fields or spin–orbit coupling. The free electrons' damping isn't calculated, but taken as 0.1 eV. The transitions between bands are smeared by 0.1 eV, and their lifetimes, which would smooth peaks and dips, are left out.", "A reflectance is a flat surface's at normal incidence, and the colour is that of its mirror reflection in daylight. They and ε are means over polarisations. The film is free-standing and has that mean ε, and the sunlight is AM1.5G. The sphere is far smaller than the wavelength, and a value for a range is a mean over photon energy. The dip is the lowest clear local minimum from 390 to 750 nm, and its place is only rough.", "The lowest plasmon is taken as the first energy at which ε₁ rises through zero with an ε₂ under 2, or under 5 if that zero is sharp. The strongest peak of energy loss can lie far higher."], "structure": {"cell": {"a": 4.535, "c": 11.232}, "sites": [["Ca", "2g", 0, 0.5, 0.2392], ["Pd", "1a", 0, 0, 0], ["Pd", "2g", 0, 0.5, 0.6299], ["Ag", "1b", 0.5, 0.5, 0], ["Sb", "1c", 0.5, 0.5, 0.5], ["Sb", "1d", 0, 0, 0.5], ["Sb", "2g", 0, 0.5, 0.861]], "relaxed_in": "r²SCAN", "starting_structure": "a calculated one from the Alexandria database"}, "values": {"unscreened_plasma_energy_of_free_electrons_eV": 3.88, "least_unscreened_plasma_energy_over_polarisations_eV": 3.25, "polarisation_of_plasmon_and_onset": "across c", "lowest_plasmon_eV": 2.23, "interband_onset_eV": null, "width_of_clear_window_above_plasmon_eV": 0.0, "reflectance_percent": {"450 nm": 37, "550 nm": 27, "633 nm": 53, "650 nm": 56}, "permittivity_at_633_nm": {"ε1": -4.3, "ε2": 6.7}, "dip_in_reflectance": {"wavelength_nm": 540, "reflectance_percent": 25}, "interband_ε2": {"0.5 eV": 86, "0.75 eV": 44, "1 eV": 34, "1.25 eV": 23, "1.5 eV": 13, "2 eV": 6.1, "3 eV": 10, "5 eV": 7.6}, "plasmonic_quality_−ε1/ε2_at_633_nm": 0.64, "colour_CIELAB": {"L*": 65, "a*": 22, "b*": -2, "C*": 22}, "sunlight_absorbed_by_an_opaque_piece_percent": 42, "daylight_through_a_10_nm_film_percent": 56, "width_of_hyperbolic_range_eV": 0.0, "absorption_of_a_small_sphere_in_water_um2_per_um3": {"400 to 700 nm": 24, "700 to 1350 nm": 6.6}, "mean_interband_ε2_from_800_to_2500_nm": 36}, "ground_state": {"method": "r²SCAN", "program": "dft", "energy_above_hull_meV_per_atom": 53, "magnetic_order": "none"}, "notes_on_the_results": {"notes": ["The free electrons' plasma energy is 3.88 eV (4.2 across c and 3.3 along c). The plasmon is given for light polarised across c, where the crystal conducts best. With the transitions between bands, the lowest plasmon lies at 2.23 eV, where that polarisation's ε₁ rises through zero and ε₂, with the free electrons' part, is 4.7. With such a loss a zero counts only if its width is under a fifth of its energy, and this one's width is 0.42 eV. By axis, the lowest plasmons are: 2.23 eV across c and none under 8 eV (a zero at 2.15 eV is too damped) along c.", "Up to 8 eV, the mean ε₂ of the transitions between bands has a local peak of 10 at 3.1 eV. For light polarised across c, the ε₂ of the transitions between bands is already over 1 at 0.3 eV, the lowest energy that is looked at, so no onset is given. It is over 1 at the plasmon, so no clear window, in which it would stay under 1, opens there.", "At 633 nm, depending on the polarisation, it reflects 56% across c and 48% along c, a contrast of 8 points.", "Between 0.5 and 5 eV, a small sphere of it in water absorbs with its most prominent peak at 2.11 eV, where its cross-section for each volume is 39 μm² per μm³ and ε is −2.5 + 5.2i for the polarisation that absorbs most. By 5 eV that cross-section has risen further, to 60. The sphere's plasmon needs ε₁ near −3.5 and a small ε₂.", "From 5.89 eV to 6.40 eV, ε₁ is negative for one polarisation and positive for another, and that is the widest of several such stretches. But to count as hyperbolic it has to be larger in size than ε₂ in both, and no such range is 0.05 eV wide. Within that stretch it comes nearest at 6.12 eV, where ε is −1.4 + 6.0i across c and 0.69 + 5.3i along c."]}, "run_times": {"this_property": ["r²SCAN single point with independent-particle optics (10 atoms, 256 k-points, 128-point k-mesh for the optics, 168 bands, k·p interpolation between the k-points): 2.8 min on 4 vCPUs (AMD EPYC)."]}}